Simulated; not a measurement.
{"formula": "Rb3NaTh2Te6", "space_group": "C2/m", "property": "relaxed structure and formation energy", "method": {"name": "r²SCAN+rVV10", "program": "our DFT code"}, "notes": ["A learned potential took the relaxation's first steps, and DFT finished it. No distortion of lower symmetry was looked for, except any that an order of spins or orbitals brings, so the crystal may be unstable against one.", "The values with spin–orbit coupling rest on a further run, with no atom moved. All the others leave it out. In our tests on ThN and ThTe, the coupling raised the formation energy by 0.01 eV per atom in our DFT code, but by 0.06 and 0.03 in VASP.", "The hull is built from a list of measured and predicted phases of these elements, in the same method. Most of those were relaxed by a learned potential and then loosely by DFT, which in a few left the potential's cell as it was.", "In our tests the cohesive energies of Th to Cm missed by up to 1 eV per atom.", "A label such as Rb1 counts that element's sites, in the structure's order.", "The formation energy is relative to bcc Rb, bcc Na, fcc Th and trigonal Te.", "Our list of phases has no other structure of this formula, so none was compared.", "Thorium has no stable isotope, so this crystal is radioactive.", "The gap in r²SCAN+rVV10 is typically 20 to 30% too narrow, by our tests."], "values": {"formation_energy_eV_per_atom": -1.409, "energy_above_hull_meV_per_atom": 25, "cohesive_energy_eV_per_atom": 4.02, "band_gap_eV": 1.47, "gap_is_direct": false, "least_direct_gap_eV": 1.56, "density_g_per_cm3": 5.3, "volume_Å3_per_atom": 39.37, "magnetic_order": "none", "formation_energy_with_spin_orbit_eV_per_atom": -1.405, "band_gap_with_spin_orbit_eV": 1.38, "least_direct_gap_with_spin_orbit_eV": 1.4, "dimensions_of_bonding": 3, "is_polar": false, "nearest_neighbours_Å": {"Th–Te": 2.97, "Na–Te": 3.26, "Rb–Te": 3.58}, "neighbours": {"Rb1": "6 Te (4 at 3.58 and 2 at 3.72 Å) [RbTe₆ octahedron, angles 77 to 103°]", "Rb2": "6 Te at 3.58 to 3.72 Å [RbTe₆ octahedron, angles 75 to 103°]", "Na": "6 Te (4 at 3.26 and 2 at 3.43 Å) [NaTe₆ octahedron, angles 84 to 96°]", "Th": "6 Te at 2.97 to 3.28 Å [ThTe₆ octahedron, uneven bonds, angles 82 to 96°]", "Te1": "2 Th at 3.13 Å, 1 Na at 3.43 Å and 3 Rb (1 at 3.63 and 2 at 3.64 Å)", "Te2": "3 Th (2 at 3.21 and 1 at 3.28 Å) and 3 Rb at 3.72 Å", "Te3": "1 Th at 2.97 Å, 2 Na at 3.26 Å and 3 Rb at 3.58 Å"}, "lowest_mixture_of_other_formulas": [{"formula": "Rb2ThTe3", "space_group": "C2/m", "share_of_atoms": 0.75, "formation_energy_eV_per_atom": -1.46, "structure_is_by_analogy": true}, {"formula": "Na2ThTe3", "space_group": "C2/m", "share_of_atoms": 0.25, "formation_energy_eV_per_atom": -1.354, "structure_is_from": "Alexandria"}], "energy_above_that_mixture_meV_per_atom": 25}, "structure": {"cell": {"a": 21.565, "b": 4.638, "c": 9.966, "beta": 108.61}, "sites": [["Rb", "2a", 0, 0, 0], ["Rb", "4i", 0.3425, 0, 0.672], ["Na", "2c", 0, 0, 0.5], ["Th", "4i", 0.3391, 0, 0.1783], ["Te", "4i", 0.1679, 0, 0.6163], ["Te", "4i", 0.1787, 0, 0.0543], ["Te", "4i", 0.4843, 0, 0.2615]], "relaxed_in": "r²SCAN+rVV10", "before_relaxation": {"source": "a calculated one from the Alexandria database", "space_group": "C2/m", "cell": {"a": 21.833, "b": 4.672, "c": 10.145, "beta": 108.4}, "sites": [["Rb", "2a", 0, 0, 0], ["Rb", "4i", 0.3428, 0, 0.669], ["Na", "2c", 0, 0, 0.5], ["Th", "4i", 0.3384, 0, 0.1759], ["Te", "4i", 0.1691, 0, 0.6228], ["Te", "4i", 0.1796, 0, 0.0523], ["Te", "4i", 0.4826, 0, 0.2599]]}}, "notes_on_the_results": {"notes": ["Through its 6 Te, Na shares edges with 2 Na and 4 Th. Through its 6 Te, Th shares edges with 2 Na and 4 Th. That count leaves out Rb.", "No moments survive from a start with parallel spins.", "The band gap is indirect, from the zone-boundary point k = (0, 0, 0.5) to the zone-boundary point k = (1, 0, 0). The least direct gap lies at a point near k = (0.53, 0, 0.07). Here k is in the reciprocal axes of the conventional cell."], "on_the_method": {"known_error": "On compounds with a large volume per atom in our tests, it missed measured formation enthalpies by 0.06 eV per atom and volumes by 1.7% on average. Its competing phases and elements may have used any of our builds. Put on one zero, their energies agreed within 0.13 meV per atom in nine of ten, but about one magnetic run in fifty ended in another state."}}, "run_times": {"relaxation_and_ground_state": ["The learned potential PET-MAD, first guess at the structure, which DFT may not use (12 atoms): 9 s on 4 vCPUs (Intel Xeon).", "Our DFT code, r²SCAN+rVV10 single point, 2 runs (12 atoms): 17 s (15 k-points) and 31 s (24 k-points, spin-polarised) on 4 vCPUs (Intel Xeon).", "Our DFT code, r²SCAN+rVV10 relaxation, 2 runs (12 atoms): 7 s (96 k-points, 2 steps) and 17 s (24 k-points, 7 steps) on 16 vCPUs.", "Our DFT code, r²SCAN+rVV10 single point with band energies, 2 runs (12 atoms, 24 k-points): 16 s (bands at 38 k-points) and 19 s (bands at 75 k-points) on 16 vCPUs (Intel Xeon).", "Our DFT code, r²SCAN+rVV10+SOC single point with band energies (12 atoms, 15 k-points, bands at 13 k-points): 28 s on 16 vCPUs (Intel Xeon).", "Together these used 27 vCPU-minutes."]}}